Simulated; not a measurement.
{"formula": "CaLaCuSi3", "space_group": "Fmmm", "property": "plasma frequency and Fermi velocity", "method": {"name": "r²SCAN", "program": "The DFT code and BoltzTraP2 26.3.1", "known_error": "In our tests on 28 metals, its plasma frequencies missed the measured ones by 13% in the median and were mostly too high, most of all in the magnets Fe and FeSn, at 1.7 and 2.6 times the measured."}, "notes": ["BoltzTraP2 interpolated the bands from 381 irreducible k-points. The sums over the Fermi surface are at 300 K, without spin–orbit coupling. The plasma frequency is Drude's, unscreened. All electrons are taken to have one mean free path λ, which isn't calculated. Correlations that make electrons heavier are left out."], "values": {"plasma_frequency_eV": 2.83, "rms_fermi_velocity_1e5_m_per_s": 3.84, "resistivity_times_mean_free_path_1e-16_ohm_m2": 25.5, "lowest_plasma_frequency_eV": 2.13, "highest_plasma_frequency_eV": 3.57, "resistivity_times_mean_free_path_along_best_axis_1e-16_ohm_m2": 16.7, "resistivity_times_mean_free_path_along_worst_axis_1e-16_ohm_m2": 41.3}, "structure": {"cell": {"a": 8.122, "b": 8.827, "c": 14.026}, "sites": [["Ca", "8h", 0, 0.2452, 0], ["La", "8f", 0.25, 0.25, 0.25], ["Cu", "8i", 0, 0, 0.3349], ["Si", "8i", 0, 0, 0.1684], ["Si", "16n", 0.245, 0, 0.4158]], "relaxed_in": "r²SCAN", "starting_structure": "a calculated one from the Open Quantum Materials Database"}, "ground_state": {"method": "r²SCAN", "program": "dft", "energy_above_hull_meV_per_atom": 27, "magnetic_order": "none"}, "notes_on_the_results": {"notes": ["The plasma frequency is 3.57 eV along a, 2.58 along c and 2.13 along b, with a root mean square of 2.83. On their own k-mesh, these sums have 0.43 states per eV and atom at the Fermi level.", "The resistivity times λ is 16.7 × 10⁻¹⁶ Ω m² along a, 30.0 along c and 41.3 along b, with a harmonic mean of 25.5.", "The remaining notes are on the crystal's structure and ground state.", "Another structure of this formula, one from OQMD in space group Fmmm too but with its atoms arranged differently, lies 25 meV per atom below the crystal."]}, "run_times": {"this_property": ["r²SCAN single point with band energies, 5 runs (12 atoms, 192 k-points): from 10 s (bands at 62 k-points) to 29 s (bands at 381 k-points) on 16 vCPUs (AMD EPYC), summing to 1.8 min.", "BoltzTraP2, band interpolation and Boltzmann transport, 3 runs (12 atoms, 4 bands): from 2 s (62 irreducible k-points) to 3 s (381 irreducible k-points) on 4 vCPUs (Intel Xeon), summing to 8 s.", "Together these used 29 vCPU-minutes."]}}